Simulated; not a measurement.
{"material": "amorphous SiO₂/largely crystalline HfO₂ with an oxide layer of 75% Ga and 25% C", "family": "dipole layers between amorphous silica and largely crystalline hafnia", "design": {"dopant": "C", "codopant": "Ga", "share": 75}, "added_cations_1e14_per_cm2": {"C": 1.81, "Ga": 5.44}, "method": "Learned potentials made this structure. NEP89 quenched the two films, and PET-MAD relaxed them, and then, with every mass set to 25 u, melted the middle of the stack at 5000 K, held it at 3200 K for 4.5 ps, cooled it to 1400 K in 9 ps and then to 100 K, and relaxed it. r²SCAN at 500 eV (PAW, Γ point, dipole correction) then relaxed it for up to 12 steps, towards 0.12 eV/Å. Atoms tagged 0 stayed where the potentials put them, and those tagged 2 moved as one body. The undoped stacks' and crystalline oxides' values were calculated beforehand in the DFT code, with the same PAW files. A threshold shift is the vacuum step of a blank, which is the same stack with a layer of HfO₂, less this stack's. In trials with C alone, no chain of bonds joined the silica to the hafnia in 12 of 16 cells. The shift of such a cell is that of two separate faces with the oxide between them, and not of a bonded gate stack. About half of the carbon was free CO₂.", "check_against_measurements": "This method missed its check: for six elements, differences between mean shifts were 0.32 V off, where 0.25 was allowed and predicting no change gives 0.44. That supports a large change's direction, and not its size. The other quantities are unchecked. No measured shift was compared for C. No measured shift was compared for Ga.", "limits": "There is no silicon channel, gate metal or fixed charge, and the layer was put at the interface by hand. The potentials have no explicit long-range electrostatics. PET-MAD's energies favour large dipoles more than r²SCAN's do, so it probably exaggerates differences between layers. The slab's free faces can set its gap. The melt's height is fixed by an assumed volume for each oxide, which the added thickness mostly repeats.", "note": "This is one small glass. Its step scatters from glass to glass by 0.6 to 1.2 V, depending on the layer, so only the mean of many is a prediction. A state's shares are as the DFT code divides it among the atoms, and another division would give other shares.", "zero_of_the_shifts": "The blank only adds HfO₂ to HfO₂, which should shift nothing, yet its vacuum step lies 0.26 ± 0.05 V from that of the stack with no layer, for an unknown cause. So the zero of these shifts is unsure by about that much, and those from the blank were mostly more negative than the measured ones.", "threshold_shift_of_all_cells_V": {"mean": 0.051, "standard_error": 0.082, "cells": 126, "mean_from_the_stack_with_no_layer": 0.314}, "r2SCAN": {"vacuum_step_hafnia_less_silica_eV": -1.365, "slab_gap_eV": 4.119, "highest_filled_state_shares": {"Si": 0.0, "O": 0.95, "Hf": 0.01, "C": 0.0, "Ga": 0.04}, "lowest_empty_state_shares": {"Si": 0.01, "O": 0.54, "Hf": 0.15, "C": 0.01, "Ga": 0.29}, "threshold_shift_V": -0.235, "largest_force_left_eV_per_angstrom": 0.117, "dopants": {"C": {"effective_coordination_number": 2.47, "oxygen_bond_angstrom": 1.221, "share_of_its_oxygens_on_Si": 0.0, "share_of_its_oxygens_on_Hf": 0.6}, "Ga": {"effective_coordination_number": 4.09, "oxygen_bond_angstrom": 1.882, "share_of_its_oxygens_on_Si": 0.15, "share_of_its_oxygens_on_Hf": 0.8}}, "Si_O_Si_bridges": 47, "oxygens_on_one_Si": 3, "O_O_bonds": 0}, "structure_from_the_learned_potentials": {"cell_angstrom": [10.5, 10.5, 29.0], "elements": "Si Si Si Si O Si O O O O O O O O Si O Si O O O O Si Si O Si O Si Si O Si O Si O O Si O O Si Si O Si O O O Si O Si O O O O O O O O Si O O O Si O O O O O O Si O O O Si O O O O Hf Hf Hf O O Hf O Hf O Hf O O Hf O O Hf Hf O O Hf Hf O O Hf Hf O O O O Hf O O Hf O Hf O O Hf O O O O O O O Hf O O O O Hf Hf O O O O O Hf Hf O O O O O O O O Hf Hf C O C O O O O Ga O O Ga Ga O Ga O Ga O Ga O O O", "tags": "101101010100101010011001100100000010100100011100110111110010110101011110122222222111122111122121111111221112212121212212111211212211122212122222111111111111111111111", "positions_angstrom": [[5.258, 10.179, 11.682], [0.029, 0.477, 6.226], [3.859, 2.19, 11.704], [1.383, 1.232, 9.917], [0.359, 4.674, 5.587], [9.415, 2.683, 11.031], [9.82, 3.483, 7.609], [8.882, 1.296, 11.701], [0.684, 6.24, 7.796], [6.843, 10.193, 11.888], [0.181, 1.954, 5.574], [3.672, 9.9, 7.878], [9.929, 7.693, 9.972], [10.15, 7.222, 5.598], [4.421, 3.969, 9.503], [7.643, 7.976, 5.676], [10.249, 6.325, 9.12], [6.54, 6.491, 7.474], [8.519, 3.264, 5.306], [4.995, 10.341, 10.091], [1.115, 8.314, 11.919], [5.299, 6.483, 8.486], [2.772, 0.63, 7.277], [3.687, 3.394, 12.759], [8.32, 10.31, 11.305], [7.267, 3.893, 7.528], [9.726, 9.904, 8.747], [2.092, 5.431, 11.003], [4.418, 3.445, 7.977], [9.18, 8.419, 6.102], [9.658, 9.838, 5.427], [4.358, 3.107, 6.407], [4.987, 6.878, 5.395], [2.139, 1.494, 8.505], [10.339, 5.072, 12.916], [1.559, 10.446, 6.434], [4.499, 8.798, 12.177], [0.732, 6.16, 6.166], [6.57, 6.749, 5.886], [5.114, 7.954, 9.118], [3.713, 6.039, 6.058], [9.44, 8.628, 7.721], [3.912, 6.239, 7.662], [4.805, 2.748, 10.482], [4.119, 9.229, 9.304], [3.051, 6.624, 11.572], [8.556, 4.02, 8.483], [9.779, 0.637, 7.671], [4.642, 0.971, 12.451], [9.718, 6.494, 12.372], [2.232, 6.563, 5.665], [0.309, 2.392, 10.274], [5.41, 5.274, 9.565], [9.103, 9.079, 12.039], [8.394, 3.224, 9.883], [10.125, 7.893, 11.604], [7.074, 5.351, 5.235], [8.817, 5.601, 8.806], [9.6, 3.806, 12.199], [9.993, 3.36, 5.998], [0.705, 5.588, 10.21], [2.502, 1.441, 11.1], [3.708, 4.437, 5.71], [0.538, 10.306, 9.709], [3.584, 1.677, 6.318], [1.478, 4.948, 12.491], [7.146, 3.866, 5.904], [2.962, 4.438, 10.091], [2.877, 8.855, 10.282], [8.427, 10.091, 9.703], [2.791, 8.276, 11.88], [5.812, 2.971, 5.673], [3.966, 10.383, 20.066], [0.71, 6.564, 23.712], [7.713, 6.563, 23.705], [4.212, 10.444, 22.234], [5.962, 2.609, 23.335], [7.712, 10.446, 22.236], [5.962, 4.08, 21.942], [9.464, 6.608, 21.749], [9.461, 2.608, 23.341], [2.553, 0.345, 17.938], [4.233, 9.52, 18.221], [8.954, 8.262, 19.033], [1.291, 8.799, 15.224], [5.963, 6.607, 21.749], [9.463, 4.08, 21.951], [0.655, 0.966, 17.1], [6.33, 8.593, 14.092], [4.197, 5.592, 20.13], [2.373, 6.301, 19.562], [7.713, 5.194, 22.232], [7.708, 3.756, 23.762], [0.728, 5.181, 20.132], [0.712, 5.196, 22.237], [6.021, 6.113, 19.393], [0.737, 2.169, 18.921], [5.771, 4.044, 18.671], [7.972, 8.146, 14.968], [2.45, 1.313, 19.683], [0.64, 10.449, 20.106], [3.291, 7.74, 18.412], [2.459, 1.36, 21.752], [2.461, 9.332, 21.951], [9.393, 1.598, 19.709], [1.732, 0.616, 15.342], [10.228, 5.05, 14.514], [0.71, 10.446, 22.238], [5.964, 1.357, 21.752], [6.042, 2.072, 19.584], [2.458, 6.611, 21.754], [4.125, 6.325, 14.549], [4.212, 5.195, 22.233], [7.782, 5.577, 20.133], [4.214, 6.561, 23.708], [5.342, 6.16, 17.119], [9.461, 9.331, 21.946], [4.213, 3.754, 23.76], [5.927, 8.298, 18.888], [5.963, 9.329, 21.945], [0.814, 4.97, 16.203], [0.628, 9.35, 17.084], [7.41, 6.256, 17.744], [0.711, 1.314, 23.712], [2.716, 8.541, 13.636], [9.615, 6.294, 19.422], [2.462, 2.608, 23.338], [7.882, 2.788, 19.521], [7.71, 9.005, 23.762], [0.709, 9.006, 23.763], [9.33, 0.478, 18.036], [0.819, 7.579, 19.527], [7.483, 9.561, 18.451], [2.461, 7.859, 23.339], [4.213, 9.003, 23.762], [0.712, 3.757, 23.765], [1.706, 6.904, 15.902], [7.712, 1.314, 23.711], [4.021, 8.634, 16.108], [4.211, 1.312, 23.707], [2.462, 4.081, 21.949], [9.461, 1.36, 21.755], [5.962, 7.857, 23.335], [9.461, 7.858, 23.335], [6.606, 6.27, 16.769], [9.981, 8.466, 14.635], [8.53, 1.749, 14.981], [7.687, 2.477, 14.701], [10.138, 5.57, 17.663], [0.804, 2.884, 16.42], [3.954, 2.548, 16.609], [2.519, 2.374, 15.546], [7.786, 0.23, 20.135], [2.375, 4.155, 15.009], [0.134, 9.116, 18.88], [3.304, 4.926, 13.684], [7.002, 6.395, 15.571], [4.54, 8.207, 14.251], [5.892, 0.504, 18.263], [3.512, 6.816, 16.543], [7.676, 9.169, 16.521], [4.073, 3.772, 17.931], [3.936, 2.608, 19.49], [2.789, 5.194, 17.712], [9.379, 1.002, 15.268]]}, "structure_after_r2SCAN": {"cell_angstrom": [10.5, 10.5, 29.0], "elements": "Si Si Si Si O Si O O O O O O O O Si O Si O O O O Si Si O Si O Si Si O Si O Si O O Si O O Si Si O Si O O O Si O Si O O O O O O O O Si O O O Si O O O O O O Si O O O Si O O O O Hf Hf Hf O O Hf O Hf O Hf O O Hf O O Hf Hf O O Hf Hf O O Hf Hf O O O O Hf O O Hf O Hf O O Hf O O O O O O O Hf O O O O Hf Hf O O O O O Hf Hf O O O O O O O O Hf Hf C O C O O O O Ga O O Ga Ga O Ga O Ga O Ga O O O", "tags": "101101010100101010011001100100000010100100011100110111110010110101011110122222222111122111122121111111221112212121212212111211212211122212122222111111111111111111111", "positions_angstrom": [[5.274, 10.054, 11.665], [0.029, 0.477, 6.226], [3.957, 2.039, 11.568], [1.403, 1.157, 9.907], [0.359, 4.674, 5.587], [9.389, 2.574, 10.995], [9.82, 3.483, 7.609], [8.814, 1.21, 11.681], [0.684, 6.24, 7.796], [6.855, 9.966, 11.917], [0.181, 1.954, 5.574], [3.672, 9.9, 7.878], [10.062, 7.622, 9.992], [10.15, 7.222, 5.598], [4.47, 3.914, 9.497], [7.643, 7.976, 5.676], [10.279, 6.253, 9.129], [6.54, 6.491, 7.474], [8.519, 3.264, 5.306], [5.025, 10.287, 10.081], [1.174, 8.298, 12.006], [5.299, 6.483, 8.486], [2.772, 0.63, 7.277], [3.833, 3.308, 12.512], [8.322, 10.193, 11.32], [7.267, 3.893, 7.528], [9.726, 9.904, 8.747], [2.103, 5.279, 10.918], [4.418, 3.445, 7.977], [9.18, 8.419, 6.102], [9.658, 9.838, 5.427], [4.358, 3.107, 6.407], [4.987, 6.878, 5.395], [2.139, 1.494, 8.505], [10.368, 4.917, 12.854], [1.559, 10.446, 6.434], [4.437, 8.741, 12.148], [0.732, 6.16, 6.166], [6.57, 6.749, 5.886], [5.131, 7.947, 9.116], [3.713, 6.039, 6.058], [9.44, 8.628, 7.721], [3.912, 6.239, 7.662], [4.898, 2.614, 10.352], [4.114, 9.204, 9.289], [3.032, 6.523, 11.329], [8.556, 4.02, 8.483], [9.779, 0.637, 7.671], [4.722, 0.88, 12.413], [9.791, 6.362, 12.309], [2.232, 6.563, 5.665], [0.313, 2.279, 10.306], [5.403, 5.26, 9.567], [9.176, 9.002, 12.03], [8.4, 3.164, 9.847], [10.202, 7.818, 11.622], [7.074, 5.351, 5.235], [8.817, 5.601, 8.806], [9.589, 3.698, 12.142], [9.993, 3.36, 5.998], [0.688, 5.387, 10.162], [2.563, 1.302, 11.052], [3.708, 4.437, 5.71], [0.555, 10.243, 9.683], [3.584, 1.677, 6.318], [1.522, 4.826, 12.448], [7.146, 3.866, 5.904], [2.968, 4.267, 10.038], [2.865, 8.806, 10.241], [8.431, 10.022, 9.712], [2.845, 8.114, 11.813], [5.812, 2.971, 5.673], [3.912, 9.458, 19.929], [0.642, 5.499, 23.534], [7.645, 5.498, 23.527], [4.144, 9.38, 22.056], [5.894, 1.544, 23.157], [7.644, 9.382, 22.058], [5.894, 3.015, 21.764], [9.396, 5.543, 21.571], [9.393, 1.544, 23.164], [2.522, -0.538, 17.772], [4.207, 8.626, 18.074], [8.936, 7.32, 18.815], [1.257, 8.122, 15.063], [5.895, 5.542, 21.571], [9.395, 3.015, 21.773], [0.527, 0.168, 16.971], [6.344, 7.781, 13.848], [4.126, 4.593, 19.948], [2.311, 5.322, 19.386], [7.645, 4.13, 22.054], [7.64, 2.692, 23.584], [0.664, 4.201, 19.955], [0.644, 4.132, 22.06], [5.958, 5.12, 19.211], [0.634, 1.239, 18.802], [5.7, 3.094, 18.481], [7.967, 7.312, 14.764], [2.365, 0.365, 19.519], [0.574, 9.48, 19.923], [3.252, 6.817, 18.267], [2.391, 0.295, 21.574], [2.393, 8.268, 21.773], [9.274, 0.63, 19.565], [1.592, -0.189, 15.187], [10.216, 4.786, 14.442], [0.642, 9.382, 22.06], [5.896, 0.292, 21.574], [5.909, 1.108, 19.452], [2.39, 5.546, 21.576], [4.111, 5.688, 14.554], [4.144, 4.13, 22.055], [7.718, 4.585, 19.953], [4.146, 5.497, 23.53], [5.308, 5.278, 16.966], [9.393, 8.266, 21.768], [4.145, 2.689, 23.582], [5.906, 7.35, 18.719], [5.895, 8.264, 21.767], [0.819, 4.257, 16.081], [0.581, 8.539, 16.947], [7.382, 5.288, 17.568], [0.643, 0.249, 23.535], [2.827, 7.911, 13.608], [9.545, 5.354, 19.291], [2.394, 1.544, 23.16], [7.741, 1.802, 19.472], [7.642, 7.94, 23.584], [0.641, 7.942, 23.585], [9.204, -0.354, 17.824], [0.776, 6.624, 19.419], [7.44, 8.597, 18.268], [2.393, 6.794, 23.161], [4.145, 7.939, 23.584], [0.644, 2.692, 23.587], [1.729, 6.184, 15.798], [7.644, 0.249, 23.534], [4.144, 7.923, 16.065], [4.143, 0.247, 23.529], [2.394, 3.016, 21.771], [9.393, 0.295, 21.577], [5.894, 6.792, 23.157], [9.393, 6.793, 23.157], [6.575, 5.395, 16.603], [9.943, 7.85, 14.512], [8.355, 1.194, 14.919], [7.511, 1.952, 14.713], [10.098, 4.693, 17.524], [0.738, 2.105, 16.297], [3.865, 1.728, 16.345], [2.366, 1.595, 15.375], [7.76, -0.808, 19.973], [2.186, 3.341, 14.721], [0.138, 8.144, 18.695], [3.166, 4.43, 13.682], [6.958, 5.598, 15.414], [4.581, 7.557, 14.221], [5.838, -0.432, 18.119], [3.531, 6.084, 16.43], [7.622, 8.28, 16.323], [4.001, 2.862, 17.732], [3.84, 1.676, 19.29], [2.685, 4.271, 17.525], [9.208, 0.419, 15.121]]}, "run_times": ["melt and quench of 2 cells with the learned potential PET-MAD, 64 runs (165 atoms): 2,053 to 5,381 s each on 4 vCPUs (AMD EPYC, Intel Xeon).", "r²SCAN relaxation, 126 runs (165 atoms): 139 to 1,157 s each on 16 vCPUs (AMD EPYC, Intel Xeon).", "HSE06 single point, 4 runs (165 atoms): 400 to 751 s each on 16 vCPUs (AMD EPYC, Intel Xeon)."]}